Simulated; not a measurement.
{"property": "migration barrier of a dopant or an impurity", "host": "Ga2O3", "host_structure": "β-phase", "guest": "Mo", "defect": "interstitial Mo", "charge": 2, "unpaired_electrons": 2, "choice_of_charge": "A rough first look in r²SCAN tried the charges +6, +5, +4, +3 and +2. This one was taken as the lowest of those over part of the gap. It needn't be the stable one at a given Fermi level.", "definition": "The highest point of the lowest path that was found on which the guest can travel without end in at least one direction, counted from the defect's lowest form (a form is a relaxed local minimum), at a fixed charge and spin. As for diffusion in equilibrium, the path needn't pass through that form, though a guest that starts there has to get out of it first. The guest may take a host atom's site while that atom stays beside it (within 3.3 Å for the lowest form, unless the path has a lower one, and about 4.5 Å on the way, or 0.3 Å more in the larger cell). It leaves out the energy to form the defect, and any trapping at others.", "method": "Plane-wave PAW DFT in our DFT code, on the host's r²SCAN lattice, with the supercell fixed and all atoms free. Forms were relaxed from many starts and joined by climbing-image elastic bands, in r²SCAN at 420 eV, in 90 sites with one mean-value k-point. The search then went on from its low forms and hops in 240 sites with one mean-value k-point. In all it took 186 relaxations and 168 bands in r²SCAN. r²SCAN's barrier is from single points on the deciding structures, at 520 eV with 2×2×2 k-points. HSE06's adds to each of those the change from r²SCAN to HSE06 in the 90-site cell, where both relaxed the forms and the bands. HSE06 had no search of its own. The number of unpaired electrons was held, and a path on which it changes could be lower. A charged cell has a uniform background, and no correction, which would nearly cancel in a barrier. There is no zero-point, thermal, spin–orbit or added dispersion term.", "known_errors": "Against measured barriers of interstitials, r²SCAN missed 13 in covalent semiconductors, mostly silicon, by 0.11 eV on average (at worst 0.75 too low); 5 of H, Li and He in TiO₂, SnO₂ and In₂O₃ by 0.42 eV on average (at worst 1.15 too low); and 10 loosely measured ones, most in nitrides, by 0.43 eV on average (at worst 1.15 too low). HSE06 did about as well. None was of a halogen or in HfO₂, ZrO₂ or Al₂O₃, and a measured barrier can include trapping or be along a harder direction. The search can miss a lower form or path. A second one, with other random starts and twice the effort, moved 3 of 97 barriers by over 0.1 eV. VASP, on the same structures, came within 0.02 eV of 18 r²SCAN barriers of closed-shell defects in hosts with a gap, on average, and 0.11 at worst.", "doubts": ["Some of these results are doubtful; see the notes after them."], "migration_barrier_eV": {"r2SCAN": 1.35, "HSE06": 1.34}, "r2SCAN_barrier_is_for_travel": "along [0 1 0]", "directions": {"about": "These are r²SCAN's as relaxed, and those by extent count from form A. Directions and planes are in the conventional cell, and stand for their equivalents, which together may span more dimensions than one path does. All but the lowest had a lighter search, and so are upper bounds.", "r2SCAN_barriers_by_extent_of_travel_eV": {"along [0 1 0]": 1.35, "within the (1 0 0) plane": 1.64}}, "path": {"about": "Structures and energies here are r²SCAN's as relaxed, before the final single points, and energies count from form A. A letter stands for all of a form's copies by symmetry, and a hop may be taken either way. Up to five of the lowest forms are listed, with those on the path. Other atoms than those named may lie well off their sites.", "forms": {"A": {"r2SCAN_energy_eV": 0.0, "is": "Mo between the sites, with a displaced Ga atom 2.4 Å from it. Nearest to the guest are 3 O at 1.99 to 2.05 Å, 3 O at 2.27 to 2.30 Å and 1 Ga at 2.44 Å."}, "B": {"r2SCAN_energy_eV": 0.1, "is": "Mo on a site of Ga, with a displaced Ga atom 3.3 Å from it. Nearest to the guest are 6 O at 2.06 to 2.14 Å."}, "C": {"r2SCAN_energy_eV": 0.15, "is": "Mo on a site of Ga, with a displaced Ga atom 2.7 Å from it. Nearest to the guest are 6 O at 2.06 to 2.19 Å."}, "D": {"r2SCAN_energy_eV": 0.18, "is": "Mo between the sites, with a displaced Ga atom 2.4 Å from it. Nearest to the guest are 6 O at 2.00 to 2.30 Å and 1 Ga at 2.42 Å."}, "E": {"r2SCAN_energy_eV": 0.26, "is": "Mo between the sites. Nearest to the guest are 6 O at 2.02 to 2.19 Å and 1 Ga at 2.49 Å."}, "F": {"r2SCAN_energy_eV": 1.21, "is": "Mo between the sites. Nearest to the guest are 1 O at 1.81 Å and 3 O at 2.12 to 2.18 Å."}, "G": {"r2SCAN_energy_eV": 1.23, "is": "Mo between the sites. Nearest to the guest are 1 O at 1.86 Å and 4 O at 2.07 to 2.27 Å."}, "H": {"r2SCAN_energy_eV": 1.26, "is": "Mo between the sites. Nearest to the guest are 2 O at 2.02 Å, 4 O at 2.32 to 2.33 Å and 2 Ga at 2.51 to 2.52 Å."}}, "hops": [{"hop": 1, "between": ["G", "F"], "largest_moves": "O by 0.7 Å and Mo by 0.5 Å", "r2SCAN_energies_along_it_eV": [1.23, 1.35, 1.33, 1.23, 1.21]}, {"hop": 2, "between": ["H", "G"], "largest_moves": "Ga by 0.5 Å and Mo by 0.5 Å", "r2SCAN_energies_along_it_eV": [1.26, 1.29, 1.35, 1.28, 1.23], "is_the_highest": true}], "a_sequence_of_hops_that_repeats": [1, 2, 2, 1], "at_the_highest_saddle": "Nearest to the guest are 5 O at 1.96 to 2.28 Å and 1 Ga at 2.41 Å.", "r2SCAN_top_of_the_lowest_path_found_that_passes_through_A_as_relaxed_eV": 1.41}, "r2SCAN_as_relaxed_by_sites_in_the_supercell_eV": {"90": 1.48, "240": 1.35, "90, for the larger cell's form and saddle": 1.48}, "structures": {"about": "The cells are the host's r²SCAN ones. The atoms are those within 4.5 Å of the guest, in Å from it, as r²SCAN relaxed them. The saddle needn't lie beside the lowest form.", "space_group": "C2/m (12)", "conventional_cell_ang": [[12.255, 0.0, 0.0], [0.0, 3.039, 0.0], [-1.386, 0.0, 5.64]], "supercell_ang": [[13.641, 0.0, -5.64], [-2.772, 9.117, 11.281], [-2.772, -9.117, 11.281]], "lowest_form": ["Mo 0.00 0.00 0.00", "O 0.66 -1.62 -0.95", "O 0.66 1.62 -0.95", "O -2.00 0.00 0.44", "O -0.05 -1.43 1.76", "O -0.05 1.43 1.76", "O 2.17 0.00 0.78", "Ga -1.72 0.00 -1.73", "Ga 1.10 0.00 2.34", "Ga 2.55 -1.59 -0.67", "Ga 2.55 1.59 -0.67", "Ga -2.11 -1.52 1.70", "Ga -2.11 1.52 1.70", "Ga -0.47 -3.03 -1.23", "Ga -0.47 3.03 -1.23", "O 2.84 0.00 -1.76", "O -0.99 0.00 -3.34", "O -1.81 -2.98 0.11", "O -1.81 2.98 0.11", "O -2.42 0.00 2.85", "Ga 0.93 -3.02 2.09", "Ga 0.93 3.02 2.09", "O -3.21 -1.35 -1.74", "O -3.21 1.35 -1.74", "O 2.29 -3.05 0.81", "O 2.29 3.05 0.81", "Ga -3.96 0.00 -0.33", "Ga 2.29 0.00 -3.52", "O 1.48 0.00 4.04", "O 1.33 -1.53 -3.83", "O 1.33 1.53 -3.83", "O -3.96 -1.55 0.87", "O -3.96 1.55 0.87", "O -0.95 -3.01 -3.00", "O -0.95 3.01 -3.00", "Ga 4.19 0.00 1.49"], "highest_saddle": ["Mo 0.00 0.00 0.00", "O 1.57 0.72 -0.93", "O -1.69 -1.02 0.53", "O 0.94 -1.89 -0.55", "O -1.24 1.86 0.43", "O 0.17 0.45 2.23", "Ga 1.94 0.57 1.31", "Ga -1.98 -0.95 -1.42", "O -0.42 -0.82 -2.51", "Ga -1.94 0.55 1.86", "Ga 1.68 -0.89 -2.10", "Ga -1.77 2.06 -1.37", "Ga 1.61 -2.39 1.09", "O 2.77 -1.01 1.46", "O -2.88 0.61 -1.65", "O 0.21 -2.44 2.33", "O -0.39 2.11 -2.62", "Ga 1.59 2.22 -2.04", "Ga -1.74 -2.55 1.70", "O 2.68 2.18 1.33", "O -1.88 -0.96 3.09", "O 1.67 0.58 -3.43", "Ga 0.06 -0.98 3.74", "O 1.14 3.64 -0.79", "O 3.49 -0.95 -1.60", "O -3.71 0.58 1.30", "Ga -0.26 0.61 -4.02", "Ga 1.59 3.62 0.98", "O -2.81 -2.52 -1.62", "O -1.84 2.08 3.04", "O 0.24 3.53 2.28", "O -1.29 -3.98 0.49", "Ga -1.63 3.59 1.62", "Ga 0.08 2.10 3.73", "O 1.66 -2.45 -3.28", "O 3.49 2.18 -1.68"]}, "notes_on_the_results": {"doubts": ["In r²SCAN a form with the displaced host atom further from the guest, or the host further rearranged, lies up to 0.3 eV below the lowest compact form. It isn't the zero here, so the barrier may be too low by that much, or the defect may break up before it travels."]}, "warnings_in_any_run_including_those_set_aside": {"cutoff_below_recommended": "The cutoff of 420 eV is below the recommended 500 eV.", "changed_orbitals": "An atom's p, d or f electrons moved to other orbitals or atoms between two SCF runs.", "changed_spin": "The magnetic moment of an atom or the cell changed by 0.9 Bohr magnetons between two SCF runs.", "neb_electronic_states": "The barrier may be based on energies from two different electronic states.", "neb_end_point": "The last end point is at least 0.009 eV higher than another geometry on the same side of the energy maximum, so the barrier from this end point is underestimated.", "barrier_in_doubt": "The path is highest at an end point, so it has no barrier, to the accuracy of force_tolerance.", "gap_may_close": "The band gap may be spurious or overestimated because this calculation uses exact exchange with too few k-points."}, "run_times": ["a first look at one charge, with several r²SCAN relaxations side by side, in our DFT code (91 atoms): 474 s on 16 vCPUs (AMD EPYC).", "a stretch of the search, which is many r²SCAN relaxations and elastic bands, in our DFT code, 7 runs (91 atoms): 1,525 to 6,761 s each on 16 vCPUs (AMD EPYC).", "r²SCAN single point, in our DFT code, 4 runs (91 atoms): 8 to 20 s each on 16 vCPUs (AMD EPYC).", "a stretch of the search, which is many r²SCAN relaxations and elastic bands, in our DFT code, 6 runs (241 atoms): 752 to 7,611 s each on 32 vCPUs (AMD EPYC).", "r²SCAN single point, at the higher cutoff and on the finer mesh, in our DFT code, 5 runs (241 atoms): 492 to 739 s each on 16 vCPUs (AMD EPYC).", "relaxations in r²SCAN and then in HSE06, in our DFT code, 3 runs (91 atoms): 213 to 275 s each on 16 vCPUs (AMD EPYC).", "elastic bands in r²SCAN and then in HSE06, with their ends' relaxations, in our DFT code, 2 runs (91 atoms): 1,046 to 1,809 s each on 16 vCPUs (AMD EPYC).", "HSE06 single point, in our DFT code (91 atoms): 166 s on 16 vCPUs (AMD EPYC)."]}